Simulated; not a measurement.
{"formula": "AsPO4", "space_group": "P2_1/m", "property": "electronic permittivity and Born charges", "method": {"name": "HSE06 perturbation theory, with the ions held, on the structure from r²SCAN+rVV10", "program": "dft", "known_error": "In our tests of HSE06 on 19 crystals without moments, the electronic permittivity was typically 2% from the measured one, and at worst 35% too low."}, "notes": ["The indices and the reflectance, at normal incidence, hold well below the gap and above the vibrations, and the polarisability is by Clausius and Mossotti's relation. A single permittivity is a mean over directions, and the single index and the reflectance follow from the mean electronic permittivity. The principal indices are listed lowest first, and the birefringence is their spread.", "Tensors have x along a and y in the plane of a and b, and a Born tensor is that of the atom at its site's listed position, with a row for each direction of the field. An element's sites are numbered in the structure's order.", "The remaining notes are on the crystal's structure and ground state.", "The gap in r²SCAN+rVV10 is typically 20 to 30% too narrow, by our tests."], "caution": "Some of these results are doubtful; see the notes after them.", "structure": {"cell": {"a": 4.553, "b": 6.55, "c": 5.065, "beta": 92.39}, "sites": [["As", "2e", 0.2092, 0.25, 0.2105], ["P", "2e", 0.717, 0.25, 0.6139], ["O", "2e", 0.3774, 0.25, 0.5465], ["O", "2e", 0.8421, 0.25, 0.3291], ["O", "4f", 0.1958, 0.5627, 0.2279]], "relaxed_in": "r²SCAN+rVV10", "starting_structure": "a calculated one from the Open Quantum Materials Database"}, "values": {"electronic_permittivity": 3.24, "refractive_index": 1.8, "principal_refractive_indices": [1.676, 1.794, 1.924], "birefringence": 0.248, "reflectance_below_the_gap": 0.082, "electronic_polarisability_Å3_per_formula_unit": 7.71, "electronic_permittivity_tensor": [[3.16, 0, 0.15], [0, 3.7, 0], [0.15, 0, 2.87]], "born_charges_e": [{"site": "As", "mean": 3.95, "tensor": [[3.35, 0, 0.48], [0, 5.65, 0], [0, 0, 2.85]]}, {"site": "P", "mean": 3.97, "tensor": [[4.15, 0, -0.52], [0, 4.28, 0], [0.72, 0, 3.49]]}, {"site": "O1", "mean": -1.89, "tensor": [[-2.67, 0, -1.13], [0, -1.08, 0], [-0.9, 0, -1.91]]}, {"site": "O2", "mean": -1.82, "tensor": [[-2.64, 0, 1.43], [0, -1.05, 0], [0.69, 0, -1.78]]}, {"site": "O3", "mean": -2.11, "tensor": [[-1.1, -0.15, -0.13], [-0.19, -3.9, -0.89], [-0.25, -0.38, -1.33]]}]}, "ground_state": {"method": "r²SCAN+rVV10", "program": "dft", "energy_above_hull_meV_per_atom": 23, "magnetic_order": "none"}, "notes_on_the_results": {"notes": ["Light that passes straight through the layers has indices of 1.774 and 1.924, which differ by 0.149.", "The structure's stability wasn't tested in HSE06. In r²SCAN+rVV10 a vibration at Γ is imaginary, at 73i cm⁻¹.", "The remaining notes are on the crystal's structure and ground state.", "The crystal lies 23 meV per atom above another structure of this formula, a measured one (COD 9009805) in space group Pnma."]}, "run_times": {"this_property": ["HSE06 single point (12 atoms, 24 k-points): 10 s on 16 vCPUs (Intel Xeon).", "HSE06 DFPT permittivity and Born charges with their ground state (12 atoms, 24 k-points, further k-points of its own for the field's response): 1.8 min on 16 vCPUs (Intel Xeon).", "Together these used 31 vCPU-minutes."]}}